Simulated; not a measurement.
{"formula": "Ti8In2Sb", "space_group": "C2/m", "property": "magnetic ground state among collinear orders", "method": {"name": "r²SCAN", "program": "dft", "known_error": "On metals with no moment on V to Ni or in an f shell in our tests, it told rightly whether a magnet has a net moment or is an antiferromagnet in 4 of 7, gave moments to 7 of 18 that have no magnetic order, and made weak magnets' moments several times too large. Its competing phases and elements may have used any of our builds. Put on one zero, their energies agreed within 0.13 meV per atom in nine of ten, but about one magnetic run in fifty ended in another state."}, "notes": ["The moments are spins alone, and a site's is that within a sphere whose radius is about 0.4 of its atom's shortest bond.", "A label such as Ti1 counts that element's sites, in the structure's order.", "The values with spin–orbit coupling rest on a further run, with no atom moved and the spins started along c. All the others leave it out.", "r²SCAN can give a metal moments that are too large, or that the real one lacks, and can choose the wrong order."], "caution": "Some of these results are doubtful; see the notes after them.", "values": {"magnetic_order": "antiferromagnetic", "kind_of_order_is_decided_in_this_method": true, "net_moment_μB_per_formula_unit": 0.0, "site_moments_μB": {"Ti1": [0.6, -0.6], "Ti2": [0.51, -0.51], "Ti3": [0.88, -0.88], "Ti4": [0.36, -0.36]}, "with_spin_orbit": {"sizes_of_spin_moments_μB": {"Ti": {"from": 0.36, "to": 0.87}}}, "without_it_on_the_same_k_points": {"sizes_of_spin_moments_μB": {"Ti": {"from": 0.36, "to": 0.87}}}, "list_of_orders": [{"order": "the ground state's order (spins opposed in all of the Ti1–Ti1 pairs at 2.79 Å, none of the Ti1–Ti4 pairs at 2.82 Å, all of the Ti2–Ti4 pairs at 2.87 Å and all of the Ti3–Ti4 pairs at 2.97 Å)", "energy_meV_per_magnetic_atom": -10.9}, {"order": "spins opposed in all of the Ti1–Ti1 pairs at 2.79 Å, none of the Ti1–Ti4 pairs at 2.82 Å, none of the Ti2–Ti4 pairs at 2.87 Å and all of the Ti3–Ti4 pairs at 2.97 Å (0.2 to 0.7 μB on Ti)", "energy_meV_per_magnetic_atom": -4.4}, {"order": "spins opposed in all of the Ti2–Ti4 pairs at 2.87 Å and all of the Ti3–Ti4 pairs at 2.97 Å (0.3 to 0.7 μB on only 3/4 of the Ti)", "energy_meV_per_magnetic_atom": -1.1}, {"order": "spins opposed in none of the Ti1–Ti1 pairs at 2.79 Å, all of the Ti1–Ti4 pairs at 2.82 Å, all of the Ti2–Ti4 pairs at 2.87 Å and all of the Ti3–Ti4 pairs at 2.97 Å (0.2 to 0.6 μB on Ti)", "energy_meV_per_magnetic_atom": 0}]}, "structure": {"cell": {"a": 15.307, "b": 3.966, "c": 6.928, "beta": 107.07}, "sites": [["Ti", "4i", 0.0815, 0, 0.4428], ["Ti", "4i", 0.183, 0, 0.9293], ["Ti", "4i", 0.3687, 0, 0.8143], ["Ti", "4i", 0.449, 0, 0.2747], ["In", "4i", 0.2755, 0, 0.359], ["Sb", "2a", 0, 0, 0]], "relaxed_in": "r²SCAN", "starting_structure": "a calculated one from the Alexandria database"}, "ground_state": {"method": "r²SCAN", "program": "dft", "energy_above_hull_meV_per_atom": 33}, "notes_on_the_results": {"notes": ["By their coarse meshes of k-points, the list's energies can be several meV off.", "Spins are parallel out to 2.81 Å, and opposed in all of the Ti1–Ti1 pairs at 2.83 Å and in all of the Ti1–Ti3 pairs at 2.91 Å. That leaves out the Ti atoms with smaller moments.", "This is the lowest state found from 52 collinear starts. The list's distances and energies, per magnetic atom, are from rougher runs with fewer k-points, on the structure relaxed from parallel spins. With the two compared states relaxed and with the full k-points, this state lies 13.9 meV per magnetic atom below the state that parallel spins led to. Some spins of a parallel start turned over by themselves, so there is no relaxed parallel state to compare with. One of the rougher runs did end with its spins parallel (0.7 μB on only 1/4 of the Ti), at +4.7 on the list's scale. The list leaves out further states, from −0.4 up. The atoms that count as magnetic here are 3/4 of the Ti."]}}